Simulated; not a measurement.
{"formula": "Y3CuZn", "space_group": "Cmcm", "property": "Bader charges", "method": {"name": "r²SCAN, with Bader's analysis of an all-electron density by linearised augmented plane waves (LAPW), on the structure that was relaxed by PAW", "program": "The DFT code, after a first analysis in the DFT code", "known_error": "LAPW is used since a first analysis by PAW showed a very flat density between the atoms. There a small change of the density can create, remove or multiply the electrons outside the atoms, and the DFT code warns that even a small error or strain can change an atom's charge by over 1 e. We give no figure for LAPW's own error, and these values are for one functional, one volume and one k-mesh, and for its default basis. A larger basis can still change or remove a faint maximum."}, "notes": ["Sites are numbered by element in the order of the structure's list, and are given only where an element's atoms differ by 0.05 e or more.", "A Bader charge is not an oxidation state: in a salt it's usually smaller, and in an alloy it also counts how the atoms share the space.", "Our own script averages the atoms' charges, and gives any maximum of the density on a bond between two like atoms of a non-metal or metalloid to those atoms.", "Electrons between the atoms, as in an electride, count as an atom's unless the density has a maximum there."], "caution": "The crystal's structure or ground state is in some doubt; see the notes after the results.", "structure": {"cell": {"a": 4.996, "b": 19.289, "c": 5.003}, "sites": [["Y", "4c", 0, 0.0688, 0.25], ["Y", "4c", 0, 0.2481, 0.25], ["Y", "4c", 0, 0.4278, 0.25], ["Cu", "4c", 0, 0.6609, 0.25], ["Zn", "4c", 0, 0.8416, 0.25]], "relaxed_in": "r²SCAN", "starting_structure": "a calculated one from the Alexandria database"}, "values": {"mean_charges_e": {"Y": 1.17, "Cu": -1.69, "Zn": -1.7}, "charges_of_unlike_sites_e": {"Y1": 0.98, "Y2": 1.51, "Y3": 1.01}, "mean_basin_volumes_Å3": {"Y": 20.9, "Cu": 27.7, "Zn": 28.9}, "electrons_outside_the_atoms_per_formula_unit": 0.12}, "ground_state": {"method": "r²SCAN", "program": "dft", "energy_above_hull_meV_per_atom": 38, "magnetic_order": "antiferromagnetic"}, "notes_on_the_results": {"notes": ["The density has maxima away from the nuclei, whose 0.12 electrons per formula unit belong to no atom.", "Those maxima are faint: on the way to a nearby nucleus the density falls by at most 0.34%. The charges of a formula unit's atoms add up to the electrons outside the atoms, and so depend on them too.", "No other run in this record confirms LAPW's figures.", "The LAPW run was spin-polarised, and its cell of 20 atoms ended with an absolute magnetisation of 3.97 μB, for the first analysis's 3.96. Its warning lost_moment compares with the moments that it began with.", "The remaining notes are on the crystal's structure and ground state.", "Only some starts reach its moments, and DFT often gives such a metal moments that the real one lacks, so this one's may not be real."]}, "run_times": {"this_property": ["r²SCAN single point with Bader charges, 2 runs (20 atoms, 192 k-points, spin-polarised): 2.7 to 3.3 min each on 16 vCPUs (AMD EPYC).", "r²SCAN all-electron LAPW single point with Bader charges (20 atoms, 192 k-points, spin-polarised): 4.6 min on 16 vCPUs (Intel Xeon).", "Together these used 2.8 vCPU-hours."]}}